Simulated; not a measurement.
{"film": "amorphous In–Ga–Zn oxide (In:Ga:Zn = 1:3:6)", "defect": "an added H₂ molecule", "series": "H₂ molecules in amorphous In–Ga–Zn oxide (In:Ga:Zn = 1:3:6), from site to site", "method": "Plane-wave PAW DFT in our DFT code, at the one k-point (¼, ¼, ¼) and at the film's own fixed lattice. r²SCAN found the structures, with the middle of a smooth cutoff at 330 eV in the searches and then at 540 eV. HSE06, DD-PBE0 and HISS are single points at those structures, at 510 eV. DD-PBE0 has 1/ε∞ = 0.288 of exact exchange, by the film's calculated ε∞, and HISS is a double range-separated hybrid. An even number of electrons was relaxed without spin, and then tested for a lower magnetic state in r²SCAN, but in the hybrids only at saddles with a narrow gap. \"HSE06, relaxed\" is no single point, but has each structure converged again in HSE06. At each charge DFT relaxed starting structures about the site, and for a full shell that stayed there a learned potential proposed more. The lowest form at the site was taken, which needn't be the lowest in the cell. Where hops were searched, it then settled, step by step, into any lower minimum that it reaches with its electrons kept, either over less than 0.2 eV or, if that minimum is no hop away, by a way no higher than its lowest hop. Values are for the settled form unless they say otherwise. Only intact H₂ was searched, and a split pair may lie lower. Its turning is treated as a harmonic vibration, which is crude in a wide void. A formation energy has the Fermi level at the conduction edge, counts O from ½O₂ and H from ½H₂ at rest, and has Kumagai and Oba's correction for a charge's images. A level (q/q′) is the Fermi level at which those charges tie. Levels are counted from the same method's conduction edge in the perfect cell, with its atoms at rest, so a negative one is in the gap and a positive one in the band. That edge is at Γ, from a 2×2×2 mesh. Electrons that spread over more than a quarter of the atoms are the band's, and give no value. Atoms' shares and charges, lengths and harmonic wavenumbers are r²SCAN's. A free energy adds the ideal gas and three modes for each atom that comes or goes, and no other change in the film's vibrations or edges. To see whether the glass itself had relaxed, each full shell's form was undone, with any missing O put back in the best of up to 25 holes. A form one hop away wasn't, and may include such a gain. It's the end of one of the lowest few hops, and others may end lower. In, Ga and Zn count as bonded to O within 2.65, 2.35 and 2.5 Å, and to H within 2.45, 2.2 and 2.25. A bond to O is broken or made if it passes that by 0.15 Å on both sides. Coordinates are in Å from the O, the vacant site, the H or the middle of two H.", "film's_making": "The film is modelled by 8 cubic, periodic and stoichiometric cells of 154 atoms, with no surface and no hydrogen of their own. A learned potential cooled each from a melt, at 10 K/ps from 1,900 to 700 K, at no pressure. r²SCAN relaxed the cells to zero pressure, though a cube keeps a shear stress of about 1 GPa, and aged them: it put a vacancy (neutral, and +2) or a proton at each O, or a hydride beside each metal atom, relaxed, undid that and relaxed again, and kept any form that was over 0.04 eV lower with no O–O or metal–metal bond. A wider search can still find lower ones. A sputtered or ALD film isn't made so, and its structure may differ.", "known_errors": "At 34 sites r²SCAN's search was repeated with twice the effort and another seed. Of their 60 forms, 49 kept their energy within 0.05 eV. Seven came out lower, by up to 0.4 eV (about 30% of r²SCAN's gap), and four higher, by up to 0.75. Forms in five compositions were relaxed again in cells eight times as large, in r²SCAN at the lower cutoff and with no new search. Some bare vacancies then gave their electrons to the band, and fell by 0.4 to 1.5 eV (30% of r²SCAN's gap or more), so the small cell can hold forms that a film wouldn't. They were all three neutral ones whose filled level lay within 0.3 eV of the conduction edge, three of 13 from there to 0.7, and seven of nine at +1 within 0.6, but none of 13 deeper forms. With electrons kept at the defect, 39 levels moved by 0.05 eV (root mean square; 4% of that gap), and 81 formation energies by 0.06, but 20 others, in which more than five atoms move over 0.5 Å, by 0.18 (15%). At the same structures, 16 r²SCAN levels differed in VASP by 0.04 eV, and 40 formation energies by 0.07 (root mean squares; 3 and 5% of the gap). From each method's conduction edge, 29 levels lay on average 0.57 eV higher in r²SCAN than in the RPA with G₀W₀'s edge, and 0.40 higher in HSE06 (19 and 14% of G₀W₀'s gap). DD-PBE0's and HISS's differed from the RPA's by 2 and 5% of it (root mean squares), though their gaps are 17% wider.", "lab_check": "We found no measured energy of H₂ in such a film, so that is unchecked. In crystalline ZnO, r²SCAN's harmonic H–H stretch was 1.4% under the one that measured lines imply.", "cell": {"atoms": "In7 Ga21 Zn42 O84", "side_Å": 12.47, "film's_density_g/cm³": 5.44}, "site": "cell 4, site 123, an O that was chosen beside its cell's widest void", "cell's_gap_eV": {"r²SCAN": 1.55, "HSE06": 2.72, "DD-PBE0": 3.8, "HISS": 3.62, "HSE06, relaxed": 2.79}, "charges": [{"charge": "0", "starting_structures": "33, of which 2 went to another place or bonding", "hydrogen_is": "H₂", "hydrogen": [{"nearest_O_Å": 2.645, "other_H_Å": 0.752, "Bader_charge_e": -0.04}, {"nearest_O_Å": 2.36, "other_H_Å": 0.752, "Bader_charge_e": 0.02}], "from_the_chosen_site_Å": 2.66, "film's_change": {"furthest_move": "Zn by 0.05 Å"}, "atoms_within_3.5_Å_xyz": "H 0.26 -0.27 -0.07; H -0.26 0.27 0.07; O -1.55 2.24 0.07; Zn 1.62 0.85 -2.24; O 2.45 -0.92 -1.39; O -2.34 -1.35 -1.93; Zn 1.73 2.89 0.23; O 2.76 1.84 -0.93; O -0.54 -2.12 2.70; Ga -1.37 -0.38 -3.18", "H's_wavenumbers_cm⁻¹": [4230, 521, 503, 244, 156, 115], "formation_energy_eV": {"r²SCAN": -0.1, "HSE06": -0.03, "DD-PBE0": -0.03, "HISS": -0.07, "HSE06, relaxed": -0.03}, "a_lower_form_one_hop_away": {"hop": "from H₂ to one H on metal and a hydroxyl", "barrier_in_r²SCAN_eV": 0.27, "formation_energy_eV": {"r²SCAN": -0.3, "HSE06": -0.33, "DD-PBE0": -0.38, "HISS": -0.49, "HSE06, relaxed": -0.31}}, "to_add_for_a_free_energy_eV": {"for its H, against 0.05 bar of H₂": {"100 °C": 0.51, "250 °C": 0.69, "400 °C": 0.87}}}], "note_on_the_runs": "A run of rough relaxations has up to four, with the time of all and the steps of the longest.", "run_times": ["rough r²SCAN relaxations of a search, in our DFT code, 11 runs (154 to 156 atoms): 46 to 754 s each on 8 vCPUs (AMD EPYC, Intel Xeon).", "relaxations with a learned potential, and not DFT (156 atoms): 3 s on one shared H100.", "r²SCAN relaxation and single point, in our DFT code (156 atoms): 241 s on 8 vCPUs (AMD EPYC).", "single points in HSE06, DD-PBE0, HISS, with the search for lower states, in our DFT code, 2 runs (154 to 156 atoms): 36 to 49 s each on one H200.", "HSE06 relaxation and single point, in our DFT code, 2 runs (154 to 156 atoms): 21 to 23 s each on one H200.", "r²SCAN force constants by finite differences, in our DFT code (156 atoms): 385 s on 8 vCPUs (AMD EPYC).", "the molecule H₂ in each method, in our DFT code (2 atoms): 46 s on one H200.", "r²SCAN relaxation and single point, in our DFT code (154 atoms): 20 s on one H200.", "single points in r²SCAN, HSE06, DD-PBE0, HISS, with the search for lower states, in our DFT code (154 atoms): 100 s on one H200.", "single points in HSE06, with the search for lower states, in our DFT code (154 atoms): 30 s on one H200."]}